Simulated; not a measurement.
{"what": "Decomposition of WBr5 in the gas", "formula": "WBr5", "about": "The first step by which one uncharged molecule falls into two, in the gas, which competes with atomic layer deposition. Routes of several steps, chains of radicals, reactions between molecules and those on surfaces weren't searched, and any of them can be far faster. The molecule is a precursor, a co-reactant or a possible by-product of a cycle that deposits a conductor, and may never have been made. Formulas show which atoms are joined, and no multiple bonds.", "method": {"program": "The DFT code, in Gaussian basis sets, with all electrons and scalar relativity (X2C), but for the values that are marked as in plane waves.", "search": "The learned potential OrbMol-v2 searched each species' shapes, conformers and spins. It also ranked the breaking of every bond outside a ring, and the usual eliminations, in which an atom or group moves through a ring of up to six to another that then leaves. It sought the saddles of up to six with low products. DFT followed the loss of each ligand from a metal, and what the potential found likeliest of the rest. Retro-ene steps, those that break two bonds of a ring, and most within one alkyl group weren't searched.", "structures": "The lowest few forms of each low spin, and the saddles, were relaxed in PBE0-D3(BJ), which also gave the harmonic vibrations. That used x2c-TZVPPall on C and H, and the energies' basis on other atoms.", "energies": "Single points on those structures, each with a search for lower electronic states, in x2c-TZVPPall (quadruple zeta from K on) with added diffuse functions, and with no counterpoise correction. Open shells are unrestricted, and so is a singlet where that lowers it. Each species has the spin that is lowest in ωB97M-V, which is the main method, and a saddle has the molecule's. ωB97M(2) is a double hybrid, which can fail badly for a partly filled d shell.", "CCSD(T)": "On restricted Hartree–Fock orbitals, in x2c-TZVPPall, plus MP2's change on going to x2c-QZVPPall with added diffuse functions. Hf to Hg instead have cc-pwCVTZ-PP and cc-pwCVQZ-PP, with core potentials. The valence is correlated, with any shells just under it. It isn't extrapolated to a complete basis.", "plane_waves": "Four functionals that are used on metals' surfaces are shown for comparison, and enter no rate. They are PAW single points on the same structures and spins, with 10 Å or more between periodic images, and cutoffs centred on 510 or 570 eV. RPBE has no dispersion, and optB88-vdW is close kin to rev-vdW-DF2, so their agreement shows little.", "thermal_terms": "An ideal gas of rigid rotors with unscaled harmonic vibrations, in one conformer. The entropy of modes under about 100 cm⁻¹ is damped by Grimme's formula. All the methods share these terms, and the spin–orbit shift.", "charges_and_bond_orders": "Intrinsic charges come from the DFT code's own form of intrinsic atomic orbitals, and bond orders are Wiberg–Mayer indices in similar orbitals.", "rates": "A channel with a saddle has transition-state theory's rate, with no tunnelling. One without is a rough ceiling, as no path was calculated: the equilibrium constant, times the rate at which its products would rejoin at every collision of hard spheres 5 Å across. That ceiling and kT/h cap every channel. A barrier to rejoining, a change of spin or the need to line up can make the real rate lower by powers of ten. Each is then slowed to 100 Pa of N2 by Lindemann and Hinshelwood's formula, with strong collisions and harmonic states. They're forward rates alone, and an error of 10 kJ/mol changes one 8-fold at 300 °C. The shared entropies' error can be tenfold too, and isn't in the spread."}, "check_against_measurements": "On 30 measured transition metals' bond enthalpies (nearly all to F, Cl or methyl, and none of them to Zr or Hf), ωB97M-V is off by a mean of 18 kJ/mol (4.8%), and passes the marks that were set beforehand. On 19 measured enthalpies of splitting dimers (halides of Li, Na, K, Al, Ga, In, Sn and Fe, and Al2Me6), ωB97M-V is off by a mean of 5 kJ/mol (3.1%), and passes the marks that were set beforehand. Its cases on iron's chlorides hadn't all given a value. Those had too few cases like this molecule's fastest channel to check it. Against 5 measured rates of silanes' and aluminium alkyls' eliminations at high pressure, the rates were off by a mean factor of 18.1 in ωB97M-V, 19.8 in PBE0-D3(BJ) and 86.0 in r²SCAN-D4. As free-energy barriers, in ωB97M-V, 8 differences between them of over 0.2 eV (0.68 on average) were 29% off, and 100% had the right sign. So ωB97M-V missed our pass mark (tenfold, with differences under 50% off and 85% right in sign). No transition metal's rate was checked, nor the slowing at low pressure.", "searched": {"starts_of_the_molecule": 20, "channels_ranked_by_the_learned_potential": 2, "saddles_sought": 0, "saddles_that_it_found": 0}, "doubts": ["Some of these results are doubtful; see the notes after them."], "channels": [{"reaction": "WBr5 → WBr4 + Br", "how": "a ligand leaves the metal", "products_less_the_molecule": {"enthalpy_at_298_K_kJ_per_mol": {"ωB97M-V": 171.1, "PBE0-D3(BJ)": 197.9, "r²SCAN-D4": 207.2, "ωB97M(2)": 203.4, "CCSD(T)": 193.2}, "agreement": "They agree on its sign, and span 36 kJ/mol, or 21% of ωB97M-V's.", "the_same_in_plane_waves": {"rev-vdW-DF2": 231.5, "r²SCAN+rVV10": 212.5, "optB88-vdW": 228.3, "RPBE": 185.7}, "spin–orbit_shift_within_those_kJ_per_mol (self-consistent two-component PBE0's)": -7.5, "PBE0-D3(BJ)_entropy_at_298_K_and_1_bar_J_per_mol_K": 134}, "ceiling_on_the_forward_rate_at_300_°C": {"log10_per_s_in_100_Pa_of_N2": {"ωB97M-V": 0.2, "PBE0-D3(BJ)": -1.8, "r²SCAN-D4": -2.6, "ωB97M(2)": -2.3, "CCSD(T)": -1.4}, "in_ωB97M-V": {"at_high_pressure": {"log10_per_s": 1.0, "Arrhenius_energy_kJ_per_mol": 167, "log10_of_the_prefactor_per_s": 16.2}, "log10_of_the_share_of_10_Pa_of_this_reactant_that_this_step_alone_would_split_at_equilibrium": -2.3}}}], "oligomers": {"W2Br10 → 2 WBr5": {"enthalpy_at_298_K_kJ_per_mol": {"ωB97M-V": 57.6, "PBE0-D3(BJ)": 65.9, "r²SCAN-D4": 49.4, "ωB97M(2)": 77.9}, "agreement": "They agree on its sign, and span 28 kJ/mol, or 49% of ωB97M-V's.", "the_same_in_plane_waves": {"rev-vdW-DF2": 50.3, "r²SCAN+rVV10": 59.7, "optB88-vdW": 56.7, "RPBE": -27.4}, "spin–orbit_shift_within_those_kJ_per_mol (self-consistent two-component PBE0's)": -10.8, "PBE0-D3(BJ)_entropy_at_298_K_and_1_bar_J_per_mol_K": 203}, "log10_of_the_share_of_formula_units_that_are_single_in_10_Pa": {"100 °C": {"ωB97M-V": 0.0, "PBE0-D3(BJ)": 0.0, "r²SCAN-D4": 0.0, "ωB97M(2)": 0.0}, "200 °C": {"ωB97M-V": 0.0, "PBE0-D3(BJ)": 0.0, "r²SCAN-D4": 0.0, "ωB97M(2)": 0.0}, "300 °C": {"ωB97M-V": 0.0, "PBE0-D3(BJ)": 0.0, "r²SCAN-D4": 0.0, "ωB97M(2)": 0.0}, "400 °C": {"ωB97M-V": 0.0, "PBE0-D3(BJ)": 0.0, "r²SCAN-D4": 0.0, "ωB97M(2)": 0.0}}}, "these_channels_together": {"conditions": "10 Pa of the vapour in 100 Pa of N2. In ωB97M-V at 300 °C the fastest is WBr5 → WBr4 + Br, which has only a ceiling. Each channel is weighted by the share of the formula units that are in its reactant.", "fastest_of_them_at_300_°C": "the same in every method", "log10_of_the_ceiling_on_the_forward_rate_per_s": {"100 °C": {"ωB97M-V": -7.3, "PBE0-D3(BJ)": -11.0, "r²SCAN-D4": -12.3, "ωB97M(2)": -11.8, "CCSD(T)": -10.4}, "200 °C": {"ωB97M-V": -2.6, "PBE0-D3(BJ)": -5.3, "r²SCAN-D4": -6.3, "ωB97M(2)": -5.9, "CCSD(T)": -4.8}, "300 °C": {"ωB97M-V": 0.2, "PBE0-D3(BJ)": -1.8, "r²SCAN-D4": -2.6, "ωB97M(2)": -2.3, "CCSD(T)": -1.4}, "400 °C": {"ωB97M-V": 1.9, "PBE0-D3(BJ)": 0.4, "r²SCAN-D4": -0.2, "ωB97M(2)": 0.1, "CCSD(T)": 0.7}}, "spread_across_methods_in_powers_of_ten": {"100 °C": 5.0, "200 °C": 3.8, "300 °C": 2.8, "400 °C": 2.1}, "°C_at_which_the_ceiling_on_the_forward_rate_reaches_0.01_per_s": {"ωB97M-V": 215, "PBE0-D3(BJ)": 295, "r²SCAN-D4": 320, "ωB97M(2)": 310, "CCSD(T)": 280}, "°C_at_which_WBr5 → WBr4 + Br_alone_would_split_1%_of_10_Pa_of_its_reactant_at_equilibrium": {"ωB97M-V": 325, "PBE0-D3(BJ)": 420, "r²SCAN-D4": 455, "ωB97M(2)": 440, "CCSD(T)": 405}}, "species": [{"species": "WBr5", "spin_in_ωB97M-V": "doublet", "spins_relaxed_in_DFT": ["doublet"], "in_PBE0-D3(BJ)": {"ligands": [{"ligand": "Br", "count": 2, "distances_Å": {"W–Br": [2.452]}, "summed_bond_order": 0.91, "intrinsic_charge_e": -0.28}, {"ligand": "Br", "count": 1, "distances_Å": {"W–Br": [2.366]}, "summed_bond_order": 1.11, "intrinsic_charge_e": -0.13}, {"ligand": "Br", "count": 2, "distances_Å": {"W–Br": [2.388]}, "summed_bond_order": 1.06, "intrinsic_charge_e": -0.17}], "centre's_charge_e": {"intrinsic": 1.03, "Bader": 1.96}, "dipole_moment_D": 0.81, "highest_filled_level_eV": -6.82, "orbital_gap_eV": 2.2, "zero_point_energy_kJ_per_mol": 11.2, "entropy_at_298_K_J_per_mol_K": 453, "atoms_Å": "W 0.000 0.000 0.000; Br 0.520 2.315 0.621; Br -0.354 -2.319 -0.716; Br -2.068 0.057 1.148; Br 1.997 -0.698 1.109; Br 0.141 0.636 -2.298"}}, {"species": "W2Br10", "spin_in_ωB97M-V": "triplet", "spins_relaxed_in_DFT": ["singlet", "triplet"], "other_low_spins'_electronic_energies_over_it_kJ_per_mol": {"broken-symmetry singlet": {"ωB97M-V": 0.9, "PBE0-D3(BJ)": 1.1, "r²SCAN-D4": 1.3, "ωB97M(2)": 0.8}}, "in_PBE0-D3(BJ)": {"ligands": [{"ligand": "Br", "count": 8, "distances_Å": {"W–Br": [2.415]}, "summed_bond_order": 1.03, "intrinsic_charge_e": -0.17}, {"ligand": "Br, bridging", "count": 2, "distances_Å": {"W–Br": [2.665, 2.665]}, "summed_bond_order": 0.92, "intrinsic_charge_e": -0.26}], "distances_from_the_first_centre_to_the_others_Å": [3.996], "first_centre's_charge_e": {"intrinsic": 1.01, "Bader": 2.0}, "atoms_Å": "W 0.000 0.000 0.000; Br 1.909 1.046 1.045; Br 0.537 0.844 -2.197; Br -2.153 -0.856 -0.678; Br 1.114 -2.122 -0.284; Br -1.302 2.250 0.586; W -2.034 1.576 3.057; Br 0.119 2.433 3.735; Br -2.571 0.732 5.254; Br -3.944 0.530 2.012; Br -3.149 3.698 3.341; Br -0.733 -0.674 2.472"}}, {"species": "WBr4", "spin_in_ωB97M-V": "triplet", "spins_relaxed_in_DFT": ["singlet", "triplet"], "other_low_spins'_electronic_energies_over_it_kJ_per_mol": {"broken-symmetry singlet": {"ωB97M-V": 29.6, "PBE0-D3(BJ)": 31.2, "r²SCAN-D4": 35.3, "ωB97M(2)": 28.0}}, "in_PBE0-D3(BJ)": {"ligands": [{"ligand": "Br", "count": 4, "distances_Å": {"W–Br": [2.378]}, "summed_bond_order": 1.06, "intrinsic_charge_e": -0.24}], "centre's_charge_e": {"intrinsic": 0.96, "Bader": 1.73}, "atoms_Å": "W 0.000 0.000 0.000; Br 1.990 -1.130 0.645; Br -1.720 -0.462 1.577; Br -0.674 -0.751 -2.153; Br 0.407 2.343 -0.070"}}, {"species": "Br", "spin_in_ωB97M-V": "doublet"}], "relaxed_again_in_plane_waves": {"method": "From the same search, relaxed in rev-vdW-DF2 with the spin held, and with vibrations by finite differences. Its entropy is harmonic, at 1 bar, with softer modes raised to 50 cm⁻¹.", "species": [{"species": "WBr5", "in_rev-vdW-DF2": {"spin": "doublet", "entropy_at_298_K_J_per_mol_K": 471, "wavenumbers_cm⁻¹_(imaginary_as_negative)": "34 35 67 93 107 111 114 192 239 241 259 276"}}, {"species": "W2Br10", "in_rev-vdW-DF2": {"spin": "triplet", "entropy_at_298_K_J_per_mol_K": 755, "wavenumbers_cm⁻¹_(imaginary_as_negative)": "27 36 37 41 55 60 67 77 79 79 90 92 99 104 105 119 124 125 143 148 152 156 217 219 235 235 239 246 246 256"}, "other_low_spins'_electronic_energies_over_it_kJ_per_mol": {"singlet": {"rev-vdW-DF2": 1.1, "r²SCAN+rVV10": 1.4, "optB88-vdW": 1.0, "RPBE": 1.1}}}]}, "notes_on_the_results": {"doubts": ["WBr5 has a degenerate ground state, whose spin–orbit lowering (about 14 kJ/mol to first order) is treated only roughly, and may be off by half or more. Every method shares that error.", "In ωB97M-V the broken-symmetry singlet of W2Br10 is only 1 kJ/mol higher, which is too little to be sure of its spin."]}, "run_times": ["search over shapes, conformers and spins, with the learned potential OrbMol-v2, 3 runs (5 to 12 atoms): 18 to 67 s each on 4 vCPUs (AMD EPYC, Intel Xeon).", "rev-vdW-DF2 relaxations and vibrations in plane waves, in the DFT code (6 atoms): 2,250 s on 8 vCPUs (AMD EPYC).", "single points in four functionals in plane waves, in the DFT code, 4 runs (1 to 6 atoms): 112 to 257 s each on 8 vCPUs (AMD EPYC).", "rev-vdW-DF2 relaxations and vibrations in plane waves, in the DFT code (12 atoms): 2,351 s on 16 vCPUs (AMD EPYC).", "single points in four functionals in plane waves, in the DFT code, 3 runs (12 atoms): 161 to 264 s each on 16 vCPUs (AMD EPYC).", "PBE0-D3(BJ) relaxations and vibrations, in the DFT code, 2 runs (5 to 6 atoms): 5,105 to 6,470 s each on 8 vCPUs (AMD EPYC).", "single points in four functionals, with PBE0's charges and bond orders, in the DFT code, 3 runs (5 to 6 atoms): 227 to 460 s each on 8 vCPUs (AMD EPYC).", "survey of the ways to fall apart, with the learned potential OrbMol-v2 (6 atoms): 27 s on 4 vCPUs (AMD EPYC).", "PBE0 single points without and with spin–orbit coupling, in the DFT code (6 atoms): 108 s on 8 vCPUs (AMD EPYC).", "CCSD(T) in a triple-zeta basis, and MP2 in a quadruple-zeta one, in the DFT code (6 atoms): 93 s on one H200.", "PBE0-D3(BJ) relaxations and vibrations, in the DFT code (12 atoms): 832 s on one H200.", "single points in four functionals, with PBE0's charges and bond orders, in the DFT code, 2 runs (12 atoms): 1,021 to 1,297 s each on 16 vCPUs (AMD EPYC).", "PBE0 single points without and with spin–orbit coupling, in the DFT code (12 atoms): 334 s on 16 vCPUs (AMD EPYC).", "PBE0 single points without and with spin–orbit coupling, in the DFT code, 2 runs (2 to 5 atoms): 3 to 206 s each on 4 vCPUs (AMD EPYC).", "CCSD(T) in a triple-zeta basis, and MP2 in a quadruple-zeta one, in the DFT code, in which at least one calculation stopped for want of memory (5 atoms): 318 s on 16 vCPUs (AMD EPYC).", "CCSD(T) in a triple-zeta basis, and MP2 in a quadruple-zeta one, in the DFT code (5 atoms): 694 s on 32 vCPUs (AMD EPYC).", "PBE0-D3(BJ) relaxations and vibrations, in the DFT code (1 atoms): 6 s on 4 vCPUs (AMD EPYC).", "single points in four functionals, with PBE0's charges and bond orders, in the DFT code (1 atoms): 5 s on 4 vCPUs (AMD EPYC).", "CCSD(T) in a triple-zeta basis, and MP2 in a quadruple-zeta one, in the DFT code (1 atoms): 4 s on 4 vCPUs (AMD EPYC)."]}